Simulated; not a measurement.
{"formula": "CdBeO2", "space_group": "Pna2_1", "property": "Raman spectrum", "method": {"name": "harmonic modes at Γ, from force constants, Born charges and Raman tensors by perturbation theory in r²SCAN, with Placzek's formula for a powder's areas at 532 nm and 300 K, off resonance", "program": "The DFT code, with our own scripts for the modes, their symmetries and their areas", "known_error": "In our tests on 40 insulators, half of 110 measured Raman lines were met within 1.4%, and nine in ten within 7%; the line of largest area was the one that is measured strongest in 8 of 10 crystals (whose spectra we took from memory), and no efficiency was set against a measured one."}, "notes": ["Strongest means of largest area. Widths aren't calculated, and a narrow line may stand taller.", "Only a few kinds of bond are examined in naming a mode's motion, so it may also stretch others.", "Stability away from Γ wasn't calculated.", "The remaining notes are on the crystal's structure and ground state.", "The gap of an oxide of Zn, Cd, In or tetravalent Sn in r²SCAN is often half the real one."], "caution": "Some of these results are doubtful; see the notes after them.", "structure": {"cell": {"a": 5.225, "b": 6.414, "c": 5.013}, "sites": [["Cd", "4a", 0.0908, 0.1221, 0], ["Be", "4a", 0.0632, 0.6252, 0.0069], ["O", "4a", 0.0272, 0.5759, 0.3282], ["O", "4a", 0.1252, 0.1712, 0.4382]], "relaxed_in": "r²SCAN", "starting_structure": "a calculated one from the Alexandria database"}, "values": {"lines_allowed_by_symmetry": 45, "strongest_line_cm-1": 504, "strongest_line_percent_of_area": 51, "strongest_line_efficiency_1e-9_per_cm_per_sr": 300, "total_efficiency_1e-9_per_cm_per_sr": 600, "lines": [{"frequency_cm-1": 81, "symmetry": "A1", "area_percent_of_strongest": 2, "kinetic_energy_and_motion": "Cd 94%"}, {"frequency_cm-1": 86, "symmetry": "A2", "area_percent_of_strongest": "<1", "kinetic_energy_and_motion": "Cd 84%"}, {"frequency_cm-1": 94, "symmetry": "B1", "area_percent_of_strongest": "<1", "kinetic_energy_and_motion": "Cd 86%"}, {"frequency_cm-1": 94, "symmetry": "A2", "area_percent_of_strongest": "<1", "kinetic_energy_and_motion": "Cd 97%"}, {"frequency_cm-1": 110, "symmetry": "A1", "area_percent_of_strongest": 4, "kinetic_energy_and_motion": "Cd 89%"}, {"frequency_cm-1": 128, "symmetry": "B1", "area_percent_of_strongest": "<1", "kinetic_energy_and_motion": "Cd 93%"}, {"frequency_cm-1": 129, "symmetry": "B2", "area_percent_of_strongest": "<1", "kinetic_energy_and_motion": "Cd 94%"}, {"frequency_cm-1": 134, "symmetry": "B2", "area_percent_of_strongest": "<1", "kinetic_energy_and_motion": "Cd 96%"}, {"frequency_cm-1": 136, "symmetry": "A2", "area_percent_of_strongest": 2, "kinetic_energy_and_motion": "Cd 93%"}, {"frequency_cm-1": 233, "symmetry": "A1", "area_percent_of_strongest": 2, "kinetic_energy_and_motion": "O 60%, Cd 25%"}, {"frequency_cm-1": 233, "symmetry": "B1", "area_percent_of_strongest": 1, "kinetic_energy_and_motion": "O 58%, Cd 26%, Be 16%"}, {"frequency_cm-1": 268, "symmetry": "B2", "area_percent_of_strongest": "<1", "kinetic_energy_and_motion": "O 58%, Cd 27%, Be 15%"}, {"frequency_cm-1": 321, "symmetry": "A2", "area_percent_of_strongest": 2, "kinetic_energy_and_motion": "O 74%"}, {"frequency_cm-1": 322, "symmetry": "A1", "area_percent_of_strongest": 2, "kinetic_energy_and_motion": "O 74%, Be 16%"}, {"frequency_cm-1": 348, "symmetry": "A2", "area_percent_of_strongest": 5, "kinetic_energy_and_motion": "O 89%"}, {"frequency_cm-1": 360, "symmetry": "B1", "area_percent_of_strongest": "<1", "kinetic_energy_and_motion": "O 82%"}, {"frequency_cm-1": 385, "symmetry": "B1", "area_percent_of_strongest": "<1", "kinetic_energy_and_motion": "O 87%"}, {"frequency_cm-1": 386, "symmetry": "B2", "area_percent_of_strongest": "<1", "kinetic_energy_and_motion": "O 86%"}, {"frequency_cm-1": 392, "symmetry": "A1", "area_percent_of_strongest": 4, "kinetic_energy_and_motion": "O 94%"}, {"frequency_cm-1": 398, "symmetry": "A2", "area_percent_of_strongest": "<1", "kinetic_energy_and_motion": "O 80%, Be 18%"}, {"frequency_cm-1": 428, "symmetry": "B2", "area_percent_of_strongest": 2, "kinetic_energy_and_motion": "O 96%"}, {"frequency_cm-1": 438, "symmetry": "A1", "area_percent_of_strongest": 40, "kinetic_energy_and_motion": "O 88%"}, {"frequency_cm-1": 454, "symmetry": "B1", "area_percent_of_strongest": "<1", "kinetic_energy_and_motion": "O 78%, Be 20%"}, {"frequency_cm-1": 472, "symmetry": "A2", "area_percent_of_strongest": 2, "kinetic_energy_and_motion": "O 95%"}, {"frequency_cm-1": 504, "symmetry": "B2", "area_percent_of_strongest": 4, "kinetic_energy_and_motion": "O 95%"}, {"frequency_cm-1": 504, "symmetry": "A1", "area_percent_of_strongest": 100, "kinetic_energy_and_motion": "O 95%"}, {"frequency_cm-1": 515, "symmetry": "A2", "area_percent_of_strongest": 1, "kinetic_energy_and_motion": "O 82%, Be 17%"}, {"frequency_cm-1": 540, "symmetry": "B1", "area_percent_of_strongest": 1, "kinetic_energy_and_motion": "O 87%"}, {"frequency_cm-1": 548, "symmetry": "A1", "area_percent_of_strongest": 3, "kinetic_energy_and_motion": "O 80%, Be 20%"}, {"frequency_cm-1": 553, "symmetry": "B2", "area_percent_of_strongest": 1, "kinetic_energy_and_motion": "O 92%"}, {"frequency_cm-1": 562, "symmetry": "A2", "area_percent_of_strongest": "<1", "kinetic_energy_and_motion": "O 85%"}, {"frequency_cm-1": 604, "symmetry": "B1", "area_percent_of_strongest": "<1", "kinetic_energy_and_motion": "O 84%, Be 16%"}, {"frequency_cm-1": 616, "symmetry": "B2", "area_percent_of_strongest": "<1", "kinetic_energy_and_motion": "Be 55%, O 45%; stretches Be–O"}, {"frequency_cm-1": 622, "symmetry": "B1", "area_percent_of_strongest": "<1", "kinetic_energy_and_motion": "Be 67%, O 33%; stretches Be–O"}, {"frequency_cm-1": 624, "symmetry": "A1", "area_percent_of_strongest": 2, "kinetic_energy_and_motion": "Be 67%, O 33%; stretches Be–O"}, {"frequency_cm-1": 667, "symmetry": "A2", "area_percent_of_strongest": 2, "kinetic_energy_and_motion": "Be 94%; stretches Be–O"}, {"frequency_cm-1": 674, "symmetry": "B2", "area_percent_of_strongest": "<1", "kinetic_energy_and_motion": "Be 70%, O 30%; stretches Be–O"}, {"frequency_cm-1": 676, "symmetry": "A1", "area_percent_of_strongest": "<1", "kinetic_energy_and_motion": "Be 96%; stretches Be–O"}, {"frequency_cm-1": 692, "symmetry": "B2", "area_percent_of_strongest": "<1", "kinetic_energy_and_motion": "Be 61%, O 39%; stretches Be–O"}, {"frequency_cm-1": 715, "symmetry": "A2", "area_percent_of_strongest": "<1", "kinetic_energy_and_motion": "Be 66%, O 34%; stretches Be–O"}, {"frequency_cm-1": 715, "symmetry": "A1", "area_percent_of_strongest": "<1", "kinetic_energy_and_motion": "Be 64%, O 36%; stretches Be–O"}, {"frequency_cm-1": 718, "symmetry": "B1", "area_percent_of_strongest": "<1", "kinetic_energy_and_motion": "Be 82%, O 18%; stretches Be–O"}, {"frequency_cm-1": 733, "symmetry": "B2", "area_percent_of_strongest": 2, "kinetic_energy_and_motion": "Be 72%, O 28%; stretches Be–O"}, {"frequency_cm-1": 744, "symmetry": "A2", "area_percent_of_strongest": 3, "kinetic_energy_and_motion": "Be 67%, O 32%; stretches Be–O"}, {"frequency_cm-1": 797, "symmetry": "B1", "area_percent_of_strongest": "<1", "kinetic_energy_and_motion": "Be 65%, O 35%; stretches Be–O"}], "optical_modes_by_where_symmetry_allows_them": {"Raman": "12A2", "Raman and infrared": "11A1 + 11B1 + 11B2"}, "mean_electronic_permittivity": 4.15}, "ground_state": {"method": "r²SCAN", "program": "dft", "energy_above_hull_meV_per_atom": 90, "magnetic_order": "none"}, "notes_on_the_results": {"notes": ["In the vibration at 504 cm⁻¹, with the largest move of an atom taken as 0.1 Å, the first-order changes of length include +0.02 to +0.04 Å for Be–O (1.64 to 1.69 Å long, and changing most at 1.67) and −0.09 to −0.02 Å for Cd–O (2.19 to 2.23 Å long, and changing most at 2.22).", "For the three strongest lines, the sites with at least 15% of the kinetic energy are: O2 (72%) and O1 (23%) in the A1 line at 504 cm⁻¹; O1 (48%) and O2 (39%) in the A1 line at 438 cm⁻¹; O2 (58%) and O1 (31%) in the A2 line at 348 cm⁻¹. An element's sites are numbered in the structure's order.", "With a least direct gap of only 2.11 eV in r²SCAN, the Raman strengths are rough, and in our test a gap of 1.2 eV gave ZnO the wrong strongest line. They grow fast as a gap narrows, so any error in the gap shows in them, and a laser of 2.33 eV that is near the real gap, or above it, gives other strengths, by resonance.", "Polar modes are given at their transverse frequencies, with only the Raman area that is scattered within about 15 cm⁻¹ of those. Their longitudinal and oblique waves scatter at other frequencies, up to 863 cm⁻¹, and are left out of the lines, the total and the shares."]}, "run_times": {"this_property": ["r²SCAN DFPT Γ-point phonons, permittivity and Born charges with their ground state (16 atoms, 96 k-points, further k-points of its own for the field's response): 75 s on 16 vCPUs (Intel Xeon).", "r²SCAN DFPT Raman tensors and χ⁽²⁾ with their ground state (16 atoms, 100 k-points, 180-point k-mesh for the density and further k-points of its own for the field's response): 4.5 min on 16 vCPUs (Intel Xeon).", "Together these used 93 vCPU-minutes."]}}